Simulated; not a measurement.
{"formula": "CuNiRhF6", "space_group": "P4_2nm", "property": "effective masses", "method": {"name": "r²SCAN+U without spin–orbit coupling or phonons, as the bare bands' conductivity masses, averaged over each edge's carriers at 300 K", "program": "The DFT code and BoltzTraP2 26.3.1"}, "notes": ["A carrier's mass is the harmonic mean over directions.", "The distance to the next band is the least at one k-point, among the states within 0.1 eV of the edge.", "A density-of-states mass is that of one band with both spins which would hold as many carriers.", "The moments are held in their order, which a real crystal may have lost at 300 K. Another order, even of nearly the same energy, can halve or double a heavy mass.", "Values are capped at 50 mₑ. A heavier mass is only rough, and the interpolation's noise can make it far too light.", "These masses can depend strongly on the U, and with the same U two codes differed by a quarter in one of our tests. Real carriers in such a crystal may hop as small polarons, which are left out.", "Coordinates of k are in the reciprocal axes of the conventional cell.", "The remaining notes are on the crystal's structure and ground state.", "r²SCAN+U can choose the wrong magnetic order, or give one to a crystal that really has none."], "caution": "Some of these results are doubtful; see the notes after them.", "structure": {"cell": {"a": 4.704, "c": 9.607}, "sites": [["Cu", "2a", 0, 0, 0], ["Ni", "2a", 0, 0, 0.3334], ["Rh", "2a", 0, 0, 0.667], ["F", "4c", 0.1939, 0.1939, 0.5005], ["F", "4c", 0.197, 0.197, 0.1717], ["F", "4c", 0.2007, 0.2007, 0.8299]], "relaxed_in": "r²SCAN+U (U = 2.4 eV on Ni)", "starting_structure": "a calculated one from the Alexandria database"}, "values": {"electron_mass_mₑ": 4.9, "electron_masses_by_direction_mₑ": {"in the ab plane": 3.7, "along c": 15}, "electron_density_of_states_mass_mₑ": 7.9, "effective_density_of_conduction_states_at_300_K_per_cm3": 5.6e+20, "conduction_bottom_at": "near k = (0.23, 0, 0)", "distance_to_the_next_conduction_band_of_its_spin_eV": 0.0, "distance_to_the_conduction_bottom_of_the_other_spin_eV": 0.57, "hole_mass_mₑ": 7.3, "hole_masses_by_direction_mₑ": {"in the ab plane": 5.0, "along c": "over 50"}, "hole_density_of_states_mass_mₑ": 11, "effective_density_of_valence_states_at_300_K_per_cm3": 8.9e+20, "valence_top_at": "A", "distance_to_the_next_valence_band_of_its_spin_eV": 0.0, "distance_to_the_valence_top_of_the_other_spin_eV": 0.66}, "ground_state": {"method": "r²SCAN+U", "program": "dft", "energy_above_hull_meV_per_atom": 100, "magnetic_order": "ferrimagnetic"}, "notes_on_the_results": {"notes": ["Holes, whose edge lies at A: 4.99 mₑ in the ab plane and 130 along c, with a harmonic mean of 7.35. Their density-of-states mass, that of one band with both spins which would hold as many carriers as all their valleys do, is 10.8 mₑ. At the edge's own wavevector, the next band of its spin lies 0.04 eV lower. Among the states within 0.1 eV of the edge, that vertical distance falls to zero. The other spin's edge lies about 0.66 eV lower.", "HSE06 leaves no gap, so the real crystal may be a semimetal without these band edges.", "The remaining notes are on the crystal's structure and ground state.", "The crystal has moments on Cu, which has no U, and in our tests on such compounds so narrow a gap in r²SCAN+U was typically a seventh of HSE06's."], "on_the_method": {"known_error": "We have no test on magnets or on bands as narrow as its electrons' and holes', whose masses depend strongly on the functional and the U, and whose real carriers often hop as small polarons."}}, "run_times": {"this_property": ["r²SCAN+U single point with band energies, 6 runs (18 atoms, 200 k-points, spin-polarised): from 17 s (bands at 2 k-points) to 81 s (bands at 320 k-points) on 16 vCPUs (AMD EPYC), summing to 5.6 min.", "BoltzTraP2, band interpolation and Boltzmann transport (18 atoms, 8 bands, 436 irreducible k-points): 9 s on 4 vCPUs (AMD EPYC).", "Together these used 90 vCPU-minutes."]}}